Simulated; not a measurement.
{"formula": "Ho2O2(SO4)", "space_group": "C2/c", "property": "effective masses", "method": {"name": "r²SCAN without spin–orbit coupling or phonons, as the bare bands' conductivity masses, averaged over each edge's carriers at 300 K", "program": "Our DFT code and BoltzTraP2 26.3.1", "known_error": "We have no test with 4f electrons in the core, and in our tests against HSE06 with spin–orbit coupling, r²SCAN's mean masses were 8% off for the electrons of 12 semiconductors and 13% off for the holes of nine, which were mostly too light."}, "notes": ["A carrier's mass is the harmonic mean over directions.", "The distance to the next band is the least at one k-point, among the states within 0.1 eV of the edge.", "Real 4f levels, which are left out, can lie within the gap, and then take the place of a band edge.", "Values are capped at 50 mₑ. A heavier mass is only rough, and the interpolation's noise can make it far too light.", "Coordinates of k are in the reciprocal axes of the conventional cell.", "The remaining notes are on the crystal's structure and ground state.", "Ho is calculated as trivalent, with its 4f electrons held in the core, so their moment and levels are left out. Its PAW file is pslibrary's, regenerated with an added f projector that was set by agreement with VASP.", "The gap in r²SCAN is usually too narrow, but the 4f levels that are left out, above all Pr's and Tb's, can really lie inside a wide gap, and make the real one narrower still."], "values": {"electron_mass_mₑ": 1.1, "electron_masses_by_direction_mₑ": {"along b": 0.7, "at 3° from c": 0.94, "at 3° from the normal to the bc plane": 3.0}, "electron_density_of_states_mass_mₑ": 1.2, "effective_density_of_conduction_states_at_300_K_per_cm3": 3.3e+19, "conduction_bottom_at": "Γ", "distance_to_the_next_conduction_band_eV": 0.37, "hole_mass_mₑ": 2.3, "hole_masses_by_direction_mₑ": {"along b": 1.3, "along c": 1.9, "normal to the bc plane": "over 50"}, "hole_density_of_states_mass_mₑ": 12, "effective_density_of_valence_states_at_300_K_per_cm3": 1.1e+21, "valence_top_at": "near k = (0.83, 0.25, −0.41)", "distance_to_the_next_valence_band_eV": 0.0}, "structure": {"cell": {"a": 13.266, "b": 4.13, "c": 7.959, "beta": 108.04}, "sites": [["Ho", "8f", 0.1718, 0.0098, 0.0847], ["S", "4e", 0, 0.4449, 0.25], ["O", "8f", 0.0003, 0.2313, 0.4007], ["O", "8f", 0.0957, 0.3537, 0.7989], ["O", "8f", 0.245, 0.4801, 0.6229]], "relaxed_in": "r²SCAN", "starting_structure": "a calculated one from the Open Quantum Materials Database"}, "ground_state": {"method": "r²SCAN", "program": "our DFT code", "energy_above_hull_meV_per_atom": 0, "magnetic_order_without_4f_moments": "none"}, "notes_on_the_results": {"notes": ["The valence band comes within 0.02 eV of its top at a point near k = (0.48, 0.23, −0.45) too.", "Holes, whose edge lies at a point near k = (0.83, 0.25, −0.41): 1.34 mₑ along b, 1.89 along c and 95 normal to the bc plane, with a harmonic mean of 2.33. Their band comes within 0.02 eV of that edge at a point near k = (0.48, 0.23, −0.45). Their density-of-states mass, with all bands and valleys, is 12.2 mₑ. At the edge's own wavevector, the next band lies 0.04 eV lower. Among the states within 0.1 eV of the edge, that vertical distance falls to zero."]}, "run_times": {"this_property": ["Our DFT code, r²SCAN single point with band energies, 5 runs (18 atoms, 60 k-points): from 9 s (bands at 72 k-points) to 16 s (bands at 265 k-points) on 16 vCPUs (AMD EPYC), summing to 64 s.", "Our DFT code, r²SCAN single point with band energies (18 atoms, 60 k-points, bands at 1 k-point): 9 s on 4 vCPUs (AMD EPYC).", "BoltzTraP2, band interpolation and Boltzmann transport (18 atoms, 6 bands, 582 irreducible k-points): 8 s on 4 vCPUs (AMD EPYC).", "Together these used 18 vCPU-minutes."]}}